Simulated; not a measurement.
{"formula": "RbFeMo2O8", "space_group": "P-3m1", "property": "the optical frequencies, with the atoms that move in each", "method": {"name": "lattice dynamics at Γ, starting from the crystal as relaxed in r²SCAN+D3", "program": "our DFT code", "run_in": "r²SCAN+D3", "as_run": ["Our DFT code calculated the vibrations at Γ from displacements in r²SCAN+D3, for the relaxed crystal, in its magnetic order and averaged over that order's domains."], "in_general": "The harmonic frequencies at the zone centre of the primitive cell are calculated in the ground state's own method and magnetic order, for a metal or an insulator. They leave out the longitudinal shift, anharmonicity and the rest of the zone, so they can't show that a crystal is stable. Against 15 or more crystals' measurements, r²SCAN's and HSE06's highest frequency was typically 2 or 3% off, more if soft. Our DFT code gives the force constants, or VASP the forces on displaced atoms, from which our own scripts take them. The scripts impose the crystal's symmetry and the acoustic sum rule, and find the modes."}, "notes": ["Our DFT code calculated the vibrations at Γ from displacements in r²SCAN+D3, for the relaxed crystal, in its magnetic order and averaged over that order's domains."], "caution": "Some of these results are doubtful; see the notes after them.", "values": {"lowest_optical_vibration_at_Γ_in_cm⁻¹": -25, "highest_vibration_at_Γ_without_the_longitudinal_shift_in_cm⁻¹": 972}, "structure": {"cell": {"a": 5.724, "c": 7.626}, "sites": [["Rb", "1a", 0, 0, 0], ["Fe", "1b", 0, 0, 0.5], ["Mo", "2d", "1/3", "2/3", 0.276], ["O", "2d", "1/3", "2/3", 0.0502], ["O", "6i", 0.1621, 0.8379, 0.3465]], "relaxed_in": "r²SCAN+D3", "starting_structure": "a calculated one from the Materials Project"}, "notes_on_the_results": {"notes": ["Optical vibrations at Γ in cm⁻¹, each with the element that has the largest share of its kinetic energy: 25i (100% O), 36 (×2, 76% O), 54 (×2, 80% Rb), 91 (81% Rb), 134 (100% O), 139 (×2, 95% O), 142 (×2, 68% O), 154 (76% Mo), 224 (×2, 75% Fe), 254 (54% Fe), 292 (×2, 96% O), 336 (×2, 93% O), 347 (×2, 84% O), 359 (95% O), 359 (63% O), 368 (×2, 73% O), 757 (×2, 79% O), 786 (×2, 79% O), 875 (83% O), 950 (81% O), 964 (97% O), 972 (100% O). In a polar crystal these are the transverse frequencies.", "The lowest frequency is too near zero to tell whether the crystal would distort, since for such a vibration a real one under 32 cm⁻¹ can't be told from an imaginary one.", "By site, the lowest vibration's kinetic energy is 100% O2.", "With an imaginary vibration, no element's frequency in step with its copies is given, nor the root mean square of all."], "on_the_method": {"caveats": ["The lowest frequency is too near zero to tell whether the crystal would distort, since for such a vibration a real one under 32 cm⁻¹ can't be told from an imaginary one.", "D3's coefficients change steeply with this crystal's size, which may have given it a false cell, energy, modulus or magnetic order."]}}, "run_times": {"this_calculation": ["Our DFT code, r²SCAN+D3 finite-difference Γ-point phonons with their ground state (24 atoms, 45 k-points, spin-polarised): 34 min on 16 vCPUs (AMD EPYC)."]}}